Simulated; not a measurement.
{"formula": "TaMoMn4", "space_group": "F-43m", "property": "Bader charges", "method": {"name": "r²SCAN, with Bader's analysis of the density", "program": "our DFT code", "known_error": "In our tests on over 100 crystals, our DFT code's and VASP's mean charges of an element differed by 0.01 e in the median, and by about 0.3 e at most, in perchlorates, where our DFT code's match a calculation with all the electrons."}, "notes": ["A Bader charge is not an oxidation state: in a salt it's usually smaller, and in an alloy it also counts how the atoms share the space.", "Our own script averages the atoms' charges, and gives any maximum of the density on a bond between two like atoms of a non-metal or metalloid to those atoms.", "Electrons between the atoms, as in an electride, count as an atom's unless the density has a maximum there.", "The values leave out spin–orbit coupling.", "The remaining notes are on the crystal's structure and ground state.", "r²SCAN can give a metal moments that are too large, or that the real one lacks, and can choose the wrong order."], "caution": "The crystal's structure or ground state is in some doubt; see the notes after the results.", "values": {"mean_charges_e": {"Ta": 0.75, "Mo": -0.07, "Mn": -0.17}, "mean_basin_volumes_Å3": {"Ta": 16.1, "Mo": 17.6, "Mn": 12.7}}, "structure": {"cell": {"a": 6.964}, "sites": [["Ta", "4a", 0, 0, 0], ["Mo", "4c", 0.25, 0.25, 0.25], ["Mn", "16e", 0.6251, 0.6251, 0.6251]], "relaxed_in": "r²SCAN", "starting_structure": "a calculated one from the Alexandria database"}, "ground_state": {"method": "r²SCAN", "program": "our DFT code", "energy_above_hull_meV_per_atom": 110, "magnetic_order": "antiferromagnetic"}, "notes_on_the_results": {"notes": ["The remaining notes are on the crystal's structure and ground state.", "In its magnetic order, a distortion strains the crystal by up to 0.3% and shifts atoms by up to 0.06 Å, which is averaged out in the structure that is given."]}, "run_times": {"this_property": ["Our DFT code, r²SCAN single point with Bader charges (12 atoms, 500 k-points, spin-polarised): 41 s on 16 vCPUs (Intel Xeon)."]}}